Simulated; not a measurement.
{"formula": "C12H18Cl3NO2Si2Ti", "space_group": "P-1", "property": "Bader charges", "method": {"name": "r²SCAN+rVV10, with Bader's analysis of the density", "program": "our DFT code", "known_error": "In our tests on over 100 crystals, our DFT code's and VASP's mean charges of an element differed by 0.01 e in the median, and by about 0.3 e at most, in perchlorates, where our DFT code's match a calculation with all the electrons."}, "notes": ["Sites are numbered by element in the order of the structure's list, and are given only where an element's atoms differ by 0.05 e or more.", "A Bader charge is not an oxidation state: in a salt it's usually smaller, and in an alloy it also counts how the atoms share the space.", "Our own script averages the atoms' charges, and gives any maximum of the density on a bond between two like atoms of a non-metal or metalloid to those atoms.", "The remaining notes are on the crystal's structure and ground state.", "In a crystal of molecules, the gap in r²SCAN+rVV10 was typically 35 to 45% narrower than by G₀W₀ in our tests."], "values": {"mean_charges_e": {"N": -1.99, "H": 0.06, "Ti": 2.04, "Si": 3.0, "C": -0.26, "O": -1.14, "Cl": -0.59}, "charges_of_unlike_sites_e": {"H1": 0.04, "H2": 0.13, "H3": 0.03, "H4": 0.03, "H5": 0.05, "H6": 0.07, "H7": 0.1, "H8": 0.05, "H9": 0.05, "H10": 0.04, "H11": 0.04, "H12": 0.03, "H13": 0.04, "H14": 0.04, "H15": 0.1, "H16": 0.11, "H17": 0.05, "H18": 0.09, "C1": -0.05, "C2": -0.25, "C3": -0.82, "C4": -0.82, "C5": 0.0, "C6": 0.44, "C7": -0.32, "C8": 0.41, "C9": -0.83, "C10": -0.83, "C11": 0.01, "C12": -0.05, "Cl1": -0.61, "Cl2": -0.59, "Cl3": -0.55}, "mean_basin_volumes_Å3": {"N": 17.8, "H": 6.9, "Ti": 9.2, "Si": 4.2, "C": 12.7, "O": 14.2, "Cl": 33.5}}, "structure": {"cell": {"a": 6.595, "b": 9.376, "c": 14.85, "alpha": 98.07, "beta": 90.27, "gamma": 97.13}, "sites": [["N", "2i", 0.1766, 0.2176, 0.2725], ["H", "2i", 0.0247, 0.3625, 0.4902], ["H", "2i", 0.0429, 0.3948, 0.9364], ["H", "2i", 0.1749, 0.7833, 0.5216], ["H", "2i", 0.1076, 0.0202, 0.94], ["H", "2i", 0.1549, 0.0728, 0.8319], ["H", "2i", 0.1674, 0.8111, 0.3584], ["H", "2i", 0.1722, 0.3824, 0.6864], ["H", "2i", 0.1466, 0.6655, 0.6046], ["H", "2i", 0.21, 0.9007, 0.8545], ["H", "2i", 0.2724, 0.8716, 0.1961], ["H", "2i", 0.2983, 0.0783, 0.4996], ["H", "2i", 0.3807, 0.9254, 0.0958], ["H", "2i", 0.437, 0.0669, 0.3974], ["H", "2i", 0.4289, 0.2369, 0.4647], ["H", "2i", 0.4777, 0.2137, 0.7021], ["H", "2i", 0.4533, 0.3847, 0.9151], ["H", "2i", 0.4842, 0.0091, 0.203], ["H", "2i", 0.4377, 0.7625, 0.9511], ["Ti", "2i", 0.3353, 0.3885, 0.2573], ["Si", "2i", 0.1048, 0.157, 0.3776], ["Si", "2i", 0.1606, 0.1013, 0.1676], ["C", "2i", 0.0154, 0.8363, 0.3458], ["C", "2i", 0.0413, 0.0273, 0.6496], ["C", "2i", 0.0628, 0.7199, 0.5589], ["C", "2i", 0.1032, 0.9808, 0.8671], ["C", "2i", 0.1616, 0.2656, 0.6774], ["C", "2i", 0.1519, 0.3482, 0.9741], ["C", "2i", 0.2392, 0.2286, 0.0834], ["C", "2i", 0.317, 0.1855, 0.6857], ["C", "2i", 0.3423, 0.9648, 0.1657], ["C", "2i", 0.3394, 0.1325, 0.4405], ["C", "2i", 0.3558, 0.3407, 0.9652], ["C", "2i", 0.4116, 0.2637, 0.0349], ["O", "2i", 0.0775, 0.2807, 0.0435], ["O", "2i", 0.2488, 0.0415, 0.6691], ["Cl", "2i", 0.2083, 0.5547, 0.1857], ["Cl", "2i", 0.3417, 0.6506, 0.7691], ["Cl", "2i", 0.3631, 0.5117, 0.3962]], "relaxed_in": "r²SCAN+rVV10", "starting_structure": "a measured one from the Crystallography Open Database"}, "ground_state": {"method": "r²SCAN+rVV10", "program": "our DFT code", "energy_above_hull_meV_per_atom": 261, "magnetic_order": "none"}, "notes_on_the_results": {"notes": ["The basins leave out 2% of the cell, where the density is under 0.001 electrons per bohr³."]}, "run_times": {"this_property": ["Our DFT code, r²SCAN+rVV10 single point with Bader charges (78 atoms, 48 k-points): 2.4 min on 16 vCPUs (Intel Xeon)."]}}